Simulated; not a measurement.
{"step": "CHNH2* → NH2* + CH*", "face": "NiAl(100)", "about": "Part of a network of reactions for the thermal atomic layer deposition of NiAl on itself. The slab was cut from the crystal at rev-vdW-DF2's lattice (a = 2.881 Å), and is 8.6 Å thick, with its lowest 57% of atoms held and Al outermost. In rev-vdW-DF2 its surface energy is 26% above that of the lowest face that was tried, (110), at chemical potentials midway between those of the film's equilibria with its two neighbouring solids. In rev-vdW-DF2's tests of this slab with Cl, CO and an adatom, a finer k-mesh than the energies' moved an energy of adsorption by up to 0.02 eV (1.4%), a wider cell (where the site was the same) by 0.007 eV (0.4%), and more held layers by 0.03 eV (1.9%), where the percentages are of those energies' mean size.", "method": "Plane-wave PAW DFT in our DFT code. rev-vdW-DF2 made the structures and vibrations, from starts that learned potentials proposed, and r²SCAN+rVV10, optB88-vdW and RPBE are single points on those structures. optB88-vdW is close kin to rev-vdW-DF2, so their agreement shows little, and RPBE has no dispersion, so it binds large fragments too weakly. A star marks what is adsorbed. Each fragment is alone in its cell on a clean face, where a film that grows is crowded and rough. Energies are electronic, with no zero-point energy unless they say so. The slab is Al48Ni36, with its lowest 48 atoms held, in a cell of 1.00 nm² by 25 Å, with a dipole correction. Its k-mesh is 2×2 shifted for structures and 3×3 shifted for energies, which are extrapolated from a Gaussian smearing of 0.2 eV. Each energy had a search for lower electronic states. rev-vdW-DF2's also tested for a magnet, and the other methods have spin only where it found one. Wavenumbers are with the slab held still, so by the reduced mass the stretch of a bond to one of its atoms is too low, by up to about half where that atom is much the lighter. Reactants and products are each at their lowest found, and apart, from runs that aren't among those timed here. Atoms count as bonded within 1.22 times the sum of their covalent radii plus 0.1 Å, and hollows of different stacking aren't told apart.", "search": "The learned potential PET-MAD began 18 scans and 40 guesses with the bonds half made, and refined the lowest, which it also tried at 24 other places. Another learned potential climbed from 32 copies of the lowest tops. DFT tried 1 of the lowest paths, and a lower one may exist. Moves between sites and conformers are taken to be faster than the step. One calculator jumped between all these structures, which is the likely cause of any warning on its trajectory's energy.", "known_errors": ["Against 15 barriers of small molecules on Ru, Rh, Ir and NiAl, derived from measurements (three are those of functionals that match molecular beams, one of them RPBE), the mean absolute error was 0.41 eV (46% of the mean size) in rev-vdW-DF2, 0.50 (55%) in r²SCAN+rVV10, 0.35 (39%) in optB88-vdW and 0.16 (18%) in RPBE. On average rev-vdW-DF2 put the 7 from the gas 0.56 eV (77%) too low, the 5 splittings on the surface 0.29 eV (31%) too low and the 3 recombinations 0.28 eV (22%) too high. In rev-vdW-DF2, 29 differences between them of over 0.2 eV (0.87 on average) were 58% off, and 86% had the right sign. So rev-vdW-DF2 missed our pass mark (0.2 eV and 25%, with differences under 50% off and 85% right in sign). RPBE met it. Trends between faces are barely tested. No measured case had a halogen, a precursor or a large ligand, or was on Mo or a silicide.", "A random 162 steps were searched again on PET-MAD alone, about three times as hard and from another seed. In rev-vdW-DF2 its top was over 0.1 eV lower (about 14% of a typical barrier) in 24, and that much higher in 11. Only 10 of the lower ones were converged saddles that lead to the products, and those were at most 0.5 eV lower.", "As a test of the program alone, VASP made r²SCAN+rVV10 single points on the same structures for 1099 steps of smaller fragments without spin. Its barriers differed from our DFT code's by a mean 0.004 eV (0.6% of their mean size), and by at most 0.03."], "outcome": "The top is a saddle that was converged on DFT's forces, with a negative curvature along its mode. DFT relaxations from its two sides gave the structures before and after it. Those could stop at 0.05 eV/Å, so either may be a shelf and no true minimum.", "top_above_the_reactants_eV": {"rev-vdW-DF2": 0.9, "r²SCAN+rVV10": 0.94, "optB88-vdW": 0.83, "RPBE": 0.89, "range": "0.11 eV, 12% of their mean size (0.11 eV without RPBE)"}, "reaction_energy_eV": {"rev-vdW-DF2": -1.38, "r²SCAN+rVV10": -1.51, "optB88-vdW": -1.44, "RPBE": -1.44, "range": "0.13 eV, 9% of their mean size (0.13 eV without RPBE)", "signs": "agree"}, "rates": {"about": "By transition-state theory, at kT/h over the highest in free energy of the top and the two sides, with no tunnelling, diffusion or count of equivalent paths. Where two fragments meet, a constant is per site, and is to be multiplied by both coverages. The adsorbate's atoms vibrate harmonically on a rigid slab, with imaginary modes and those under 50 cm⁻¹ raised to that, which understates the entropy of what is loosely bound.", "°C": [200, 300, 400], "forward": {"rev-vdW-DF2_zero_point_change_to_the_top_eV": -0.14, "rev-vdW-DF2_prefactor_over_the_top_at_300_°C_per_s": "3.4e+13", "log10_rate_constant_per_s": {"rev-vdW-DF2": [5.3, 6.8, 7.9], "r²SCAN+rVV10": [4.9, 6.5, 7.7], "optB88-vdW": [6.0, 7.4, 8.4], "RPBE": [5.4, 6.9, 8.0], "range": [1.1, 0.9, 0.7], "range_without_RPBE": [1.1, 0.9, 0.7]}}, "backward": {"rev-vdW-DF2_zero_point_change_to_the_top_eV": -0.05, "rev-vdW-DF2_prefactor_over_the_top_at_300_°C_per_s": "1.9e+13", "log10_rate_constant_per_s": {"rev-vdW-DF2": [-10.6, -6.4, -3.4], "r²SCAN+rVV10": [-12.4, -7.9, -4.7], "optB88-vdW": [-10.5, -6.3, -3.3], "RPBE": [-11.1, -6.8, -3.8], "range": [1.9, 1.6, 1.4], "range_without_RPBE": [1.9, 1.6, 1.4]}}}, "in_rev-vdW-DF2": {"apart": {"CHNH2*": "C to 2 Al; N to 1 Al", "CH*": "C to 4 Al", "NH2*": "N to 2 Al"}, "along_the_path": {"before": {"eV_against_the_top_on_the_structures_mesh": -0.9, "parting_C1–N3_Å": 1.53, "bonded": "C to 2 Al; N to 1 Al"}, "top": {"eV_against_the_top_on_the_structures_mesh": 0.0, "parting_C1–N3_Å": 2.37, "bonded": "C to 2 Al; N to 1 Al"}, "after": {"eV_against_the_top_on_the_structures_mesh": -1.41, "parting_C1–N3_Å": 4.55, "bonded": "C to 4 Al; N to 1 Al"}}, "at_the_top": {"bonds_to_the_slab_Å": {"C1–Al(s)": [1.96, 1.99], "N3–Al(s)": [1.89]}, "own_bonds_Å": {"C1–H2": 1.1, "N3–H4": 1.02, "N3–H5": 1.02}, "bader_charge_e": -1.92, "bader_charges_e": {"C1": -1.33, "H2": 0.04, "N3": -1.33, "H4": 0.35, "H5": 0.35}, "work_function_eV": {"clean": 4.22, "with_it": 3.9}, "largest_move_of_a_slab_atom_Å": 0.17, "wavenumbers_cm-1": "293i 127 166 344 444 483 534 592 669 673 742 1500 3038 3359 3455", "structure_Å": "C1 0.00 0.00 1.46; H2 -0.22 0.10 2.53; N3 1.32 -1.92 1.88; H4 2.12 -1.63 2.46; H5 0.64 -2.38 2.49; Al(s) 0.77 1.24 0.11; Al(s) -0.87 -0.99 0.01; Al(s) 1.59 -2.55 0.12"}}, "run_times": ["a search for a fragment's poses with the learned potential PET-MAD (89 atoms): 132 s on 16 vCPUs (AMD EPYC).", "a search for a step's saddles with the learned potential PET-MAD (89 atoms): 678 s on 16 vCPUs (Intel Xeon).", "rev-vdW-DF2 search for a saddle and its ends in our DFT code, with the learned potential PET-MAD choosing the steps (89 atoms): 997 s on 16 vCPUs (Intel Xeon).", "rev-vdW-DF2 relaxation of a slab in our DFT code (84 atoms): 53 s on 16 vCPUs (Intel Xeon).", "rev-vdW-DF2 single point on a slab in our DFT code, with a search for lower electronic states, 3 runs (84 to 89 atoms): 25 to 516 s each on 16 vCPUs (AMD EPYC, Intel Xeon).", "r²SCAN+rVV10 single point on a slab in our DFT code, with a search for lower electronic states, 2 runs (84 to 89 atoms): 160 to 214 s each on 16 vCPUs (AMD EPYC, Intel Xeon).", "optB88-vdW single point on a slab in our DFT code, with a search for lower electronic states, 2 runs (84 to 89 atoms): 37 to 47 s each on 16 vCPUs (AMD EPYC).", "RPBE single point on a slab in our DFT code, with a search for lower electronic states, 2 runs (84 to 89 atoms): 41 to 58 s each on 16 vCPUs (AMD EPYC, Intel Xeon).", "searches for saddles and their ends with a learned potential, and not DFT (89 atoms): 21 s on one shared H100.", "rev-vdW-DF2 force constants of an adsorbate by finite differences in our DFT code (89 atoms): 423 s on 16 vCPUs (Intel Xeon)."]}